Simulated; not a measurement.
{"formula": "AgCr(PO4)2", "space_group": "P-1", "property": "phonon spectrum", "method": {"name": "harmonic phonons by finite displacements in r²SCAN+U", "program": "The DFT code for the forces and phonopy 4.13 for the interpolation, with our own scripts for the force constants and sums", "known_error": "In our tests on crystals that r²SCAN makes magnetic metals, the highest optical frequency at Γ, without any longitudinal shift, was typically 4% from the measured one and at worst 19% (12 crystals), but it gave a stable ferromagnet (hcp Co) a large imaginary mode in two programs."}, "notes": ["The force constants are from frozen waves at 8 distinct wavevectors, on a superlattice that is at least 9 Å across. The softest waves were calculated again with more k-points.", "The electrons are smeared by 0.15 eV, which weakens any anomaly that comes from the Fermi surface.", "On a superlattice under 10 Å across the displacements may be off by 5% or more, since it has few of the long waves on which they rest.", "The sums over the modes are given whether or not the crystal survives to each temperature, and leave out anharmonicity, thermal expansion, the electrons' part and the spins' part.", "The forces are those of its calculated ferrimagnetic order at 0 K.", "The k-points can move a metal's low modes far: in our tests a denser mesh raised one by half in one metal, and made a large imaginary one real in another.", "An instability that the Fermi surface causes between the calculated wavevectors could be missed, as could a weak one to a uniform strain.", "The Debye temperature is that of a Debye spectrum with the same mean frequency, and can lie far from the usual one, which rests on the sound waves.", "The dispersion's lines are in the reciprocal axes of the conventional cell, and run from Γ up to the wave that doubles the primitive cell. A point with * is interpolated, which is least sure for the lowest branches, and can make a real mode imaginary. On a superlattice under 10 Å across, a low mode with * can be off by half or more, as one was in our test of HfVGe.", "Wavevectors q are in the reciprocal axes of the conventional cell.", "The remaining notes are on the crystal's structure and ground state.", "r²SCAN+U can choose the wrong magnetic order, or give one to a crystal that really has none.", "With a U, an order of the d orbitals can distort a crystal far more than it really does."], "caution": "Some of these results are doubtful; see the notes after them.", "values": {"has_imaginary_modes": false, "highest_frequency_cm-1": 1084, "optical_frequencies_at_gamma_cm-1": [85, 120, 158, 175, 196, 216, 220, 253, 263, 288, 298, 319, 333, 364, 400, 411, 442, 449, 484, 504, 524, 572, 580, 590, 621, 911, 915, 952, 964, 995, 1003, 1043, 1075], "frequencies_at_zone_boundary_cm-1": {"q = (0, 1/2, 0)": [28, 80, 115, 141, 141, 164, 190, 200, 221, 259, 266, 288, 292, 303, 316, 324, 331, 378, 396, 421, 457, 490, 493, 513, 561, 588, 621, 631, 918, 921, 973, 979, 994, 1031, 1053, 1067], "q = (1/2, 0, 1/2)": [42, 84, 110, 111, 133, 165, 190, 207, 241, 250, 258, 274, 291, 292, 304, 316, 323, 399, 405, 422, 436, 472, 494, 527, 569, 591, 595, 648, 900, 907, 966, 983, 1000, 1003, 1055, 1066], "q = (1/2, 0, 0)": [42, 75, 111, 133, 165, 172, 176, 186, 239, 250, 257, 261, 287, 291, 311, 318, 335, 379, 407, 414, 444, 473, 492, 531, 567, 586, 604, 646, 899, 908, 961, 991, 997, 1001, 1051, 1066], "q = (0, 1/2, 1/2)": [53, 88, 109, 118, 149, 167, 186, 201, 211, 242, 279, 288, 298, 304, 306, 327, 333, 378, 413, 430, 437, 478, 490, 516, 574, 588, 616, 631, 917, 919, 977, 979, 994, 1027, 1046, 1070], "q = (0, 0, 1/2)": [57, 63, 67, 95, 108, 119, 173, 199, 225, 231, 248, 250, 270, 318, 331, 335, 366, 401, 415, 435, 455, 484, 504, 526, 576, 578, 592, 627, 910, 914, 956, 959, 992, 1013, 1054, 1080], "q = (1/2, 1/2, 0)": [71, 84, 111, 112, 152, 164, 185, 208, 237, 241, 242, 277, 283, 287, 314, 316, 323, 399, 415, 434, 442, 453, 498, 545, 578, 582, 613, 630, 906, 932, 968, 971, 999, 1010, 1048, 1075], "q = (1/2, 1/2, 1/2)": [76, 93, 111, 117, 138, 168, 191, 212, 238, 238, 256, 270, 285, 287, 290, 315, 330, 417, 422, 423, 434, 440, 497, 542, 585, 588, 609, 628, 905, 926, 968, 974, 998, 1008, 1039, 1084]}, "dispersion_cm-1": {"(ζ, 0, 0)": {"ζ = 0": [0, 0, 0, 85, 120, 158, 175, 196, 216, 220, 253, 263, 288, 298, 319, 333, 364, 400, 411, 442, 449, 484, 504, 524, 572, 580, 590, 621, 911, 915, 952, 964, 995, 1003, 1043, 1075], "ζ = 1/4*": [44, 57, 76, 116, 148, 155, 173, 204, 222, 230, 248, 265, 286, 293, 309, 321, 366, 400, 419, 429, 445, 456, 496, 528, 576, 580, 613, 620, 907, 911, 960, 968, 1000, 1002, 1045, 1071], "ζ = 1/2": [42, 75, 111, 133, 165, 172, 176, 186, 239, 250, 257, 261, 287, 291, 311, 318, 335, 379, 407, 414, 444, 473, 492, 531, 567, 586, 604, 646, 899, 908, 961, 991, 997, 1001, 1051, 1066]}, "(0, ζ, 0)": {"ζ = 0": [0, 0, 0, 85, 120, 158, 175, 196, 216, 220, 253, 263, 288, 298, 319, 333, 364, 400, 411, 442, 449, 484, 504, 524, 572, 580, 590, 621, 911, 915, 952, 964, 995, 1003, 1043, 1075], "ζ = 1/4*": [40, 59, 99, 112, 132, 154, 182, 203, 220, 224, 253, 271, 282, 303, 315, 324, 380, 386, 410, 430, 455, 470, 499, 516, 572, 586, 609, 621, 914, 918, 963, 973, 995, 1017, 1047, 1070], "ζ = 1/2": [28, 80, 115, 141, 141, 164, 190, 200, 221, 259, 266, 288, 292, 303, 316, 324, 331, 378, 396, 421, 457, 490, 493, 513, 561, 588, 621, 631, 918, 921, 973, 979, 994, 1031, 1053, 1067]}, "(0, 0, ζ)": {"ζ = 0": [0, 0, 0, 85, 120, 158, 175, 196, 216, 220, 253, 263, 288, 298, 319, 333, 364, 400, 411, 442, 449, 484, 504, 524, 572, 580, 590, 621, 911, 915, 952, 964, 995, 1003, 1043, 1075], "ζ = 1/4*": [34, 38, 63, 80, 110, 144, 177, 193, 218, 230, 252, 257, 273, 315, 323, 333, 366, 400, 414, 438, 452, 484, 504, 525, 572, 580, 592, 624, 911, 915, 954, 962, 993, 1009, 1048, 1078], "ζ = 1/2": [57, 63, 67, 95, 108, 119, 173, 199, 225, 231, 248, 250, 270, 318, 331, 335, 366, 401, 415, 435, 455, 484, 504, 526, 576, 578, 592, 627, 910, 914, 956, 959, 992, 1013, 1054, 1080]}}, "density_of_states": {"bin_width_cm-1": 100, "percent_of_modes": [7, 13, 18, 11, 13, 10, 5, 0, 0, 14, 8]}, "mean_frequency_cm-1": 474, "mean_frequency_by_element_cm-1": {"Ag": 119, "Cr": 336, "P": 597, "O": 504}, "debye_temperature_of_the_mean_frequency_K": 908, "widest_gap_cm-1": 251, "branch_groups": [{"branches": 24, "range_cm-1": [0, 545], "kinetic_energy_percent": {"O": 65, "Ag": 12, "P": 12, "Cr": 11}}, {"branches": 4, "range_cm-1": [561, 648], "kinetic_energy_percent": {"O": 64, "P": 27}}, {"branches": 2, "range_cm-1": [899, 932], "kinetic_energy_percent": {"O": 69, "P": 31}}, {"branches": 4, "range_cm-1": [952, 1031], "kinetic_energy_percent": {"O": 79, "P": 20}}, {"branches": 1, "range_cm-1": [1039, 1057], "kinetic_energy_percent": {"O": 64, "P": 36}}, {"branches": 1, "range_cm-1": [1065, 1084], "kinetic_energy_percent": {"O": 61, "P": 39}}], "zero_point_energy_meV_per_atom": 88.1, "vibrational_free_energy_meV_per_atom": {"50 K": 88, "100 K": 87, "200 K": 79, "298 K": 65, "600 K": -9, "1000 K": -160}, "vibrational_entropy_J_per_K_mol_atoms": {"50 K": 1.2, "100 K": 4.1, "200 K": 10.6, "298 K": 16.5, "600 K": 30.0, "1000 K": 41.7}, "isochoric_heat_capacity_J_per_K_mol_atoms": {"50 K": 2.4, "100 K": 6.4, "200 K": 12.7, "298 K": 16.5, "600 K": 21.8, "1000 K": 23.7}, "isochoric_specific_heat_at_298_K_J_per_g_K": 0.567, "mean_on_site_force_constant_N_per_m": {"Ag": 142, "Cr": 428, "P": 852, "O": 326}, "rms_displacement_along_one_axis_at_298_K_Å": {"Ag": 0.108, "Cr": 0.068, "P": 0.07, "O": 0.094}, "rms_displacement_along_one_axis_at_0_K_Å": {"Ag": 0.043, "Cr": 0.037, "P": 0.04, "O": 0.057}, "rms_displacement_by_axis_at_298_K_Å": {"Ag": {"a": 0.13, "b": 0.094, "c": 0.086}, "Cr": {"a": 0.066, "b": 0.063, "c": 0.076}, "P": {"a": 0.069, "b": 0.065, "c": 0.076}, "O": {"a": 0.094, "b": 0.089, "c": 0.099}}}, "structure": {"cell": {"a": 4.661, "b": 4.883, "c": 7.49, "alpha": 93.66, "beta": 98.76, "gamma": 118.18}, "sites": [["Ag", "1a", 0, 0, 0], ["Cr", "1b", 0, 0, 0.5], ["P", "2i", 0.217, 0.5823, 0.288], ["O", "2i", 0.0341, 0.7089, 0.6439], ["O", "2i", 0.0795, 0.8175, 0.2777], ["O", "2i", 0.27, 0.4856, 0.1049], ["O", "2i", 0.4516, 0.2506, 0.5703]], "relaxed_in": "r²SCAN+U (U = 1 eV on Cr)", "starting_structure": "a calculated one from the Alexandria database"}, "ground_state": {"method": "r²SCAN+U", "program": "dft", "energy_above_hull_meV_per_atom": 78, "magnetic_order": "ferrimagnetic"}, "notes_on_the_results": {"notes": ["The zone's boundary is listed only where a wave doubles the cell. The softest mode there has 67% of its kinetic energy on Ag and 24% on O. Ag moves furthest.", "It's calculated as a metal, without LO–TO splitting, so if the real crystal has a gap, the top of each band of modes may be too low.", "Its d or f orbitals are ordered, and how its modes split depends on which of their states the search found.", "The remaining notes are on the crystal's structure and ground state.", "The crystal's relaxation moved far from the starting structure.", "The crystal's relaxation began in space group R-3 with 12 atoms in the primitive cell, and didn't keep that symmetry.", "The crystal comes out as a metal with its U, which suits insulators: a U favours moments, and an order of charges or orbitals that would open a gap can be missed."]}, "run_times": {"this_property": ["r²SCAN+U single point, 200 runs (spin-polarised): from 27 s (12 atoms, 576 k-points) to 6.8 min (24 atoms, 480 k-points) on 16 vCPUs, summing to 5.6 h.", "phonopy, phonon spectrum and thermal properties from given force constants (12 atoms): 3 s on 4 vCPUs (AMD EPYC).", "phonopy, phonon density of states from given force constants (12 atoms): 2 s on 4 vCPUs (AMD EPYC).", "phonopy, phonon dispersion from given force constants (12 atoms): 2 s on 4 vCPUs (AMD EPYC).", "Together these used 89 vCPU-hours."]}}